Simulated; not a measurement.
{"formula": "ScAg2Zn10", "space_group": "Fmmm", "property": "orbital make-up of the electronic states", "method": {"name": "r²SCAN, with Löwdin's projections of the states", "program": "our DFT code", "known_error": "In our tests on 61 crystals, our DFT code and VASP agreed within 0.05 eV on a centre and 1 point on a share nine times in ten, but another choice of orbitals often changes a share by 10 to 60% of itself, and typically moves a centre by 0.1 eV, or by 0.3 for an early metal's d and 0.7 for a metal's p."}, "notes": ["Our DFT code projects the states on free atoms' orbitals, made orthogonal by Löwdin's method, and our own script averages over energy, so counts and shares are approximate.", "A shell's centre is the mean energy of the middle 80% of its filled states, over all its element's atoms, and its marks are the means around their 10% and 90% points. Its count includes its share of the bonds, so a formally empty shell has one too.", "In our tests against measurement (in arXiv:1505.05245 and arXiv:2007.11150), r²SCAN put the d states of Zn and Cd 1.6 to 3.2 eV too high.", "Energies are from the Fermi level, and states are counted down to −12 eV, or −17 for Sc 3d and Zn 3d. A shell may have gaps between its marks, so its centre is a mean and needn't be a level. Weight in a distant band can pull a mark far out, and the centre too.", "Densities of states are of both spins, and are converged to about 5%, except beside narrow peaks and in dips. Those at the Fermi level are averaged over about 0.1 eV, so beside a steep edge they take in its tail.", "The d shell of Sc is wide enough to take in part of the neighbours' states, so its weight in the filled states and at the Fermi level can be too high."], "caution": "Some of these results are doubtful; see the notes after them.", "structure": {"cell": {"a": 5.274, "b": 12.177, "c": 12.589}, "sites": [["Sc", "4a", 0, 0, 0], ["Ag", "8d", 0.25, 0, 0.25], ["Zn", "8e", 0.25, 0.25, 0], ["Zn", "16m", 0, 0.1073, 0.3971], ["Zn", "16m", 0, 0.1797, 0.1726]], "relaxed_in": "r²SCAN", "starting_structure": "a calculated one from the Alexandria database"}, "values": {"filled_shells": {"Sc 3d": {"electrons_per_atom": 2.2, "centre_eV": -1.39, "lower_mark_eV": -5.5, "upper_mark_eV": -0.2}, "Ag 4d": {"electrons_per_atom": 9.8, "centre_eV": -5.57, "lower_mark_eV": -7.3, "upper_mark_eV": -4.3}, "Zn 3d": {"electrons_per_atom": 10.0, "centre_eV": -7.68, "lower_mark_eV": -8.4, "upper_mark_eV": -7.1}}, "states_at_the_fermi_level_per_eV_per_atom": 0.39, "mean_states_per_eV_per_atom_in_ranges_from_the_fermi_level": {"−1.5 to 0 eV": 0.35, "−0.3 to 0 eV": 0.34, "0 to 0.3 eV": 0.35, "0 to 1.5 eV": 0.27}, "shares_at_the_fermi_level_percent": {"Sc 3d": 32, "Ag 4d": 2, "Zn 3d": 2, "the rest": 64}, "states_at_the_fermi_level_per_eV_per_atom_of_its_element": {"Sc 3d": 1.63, "Ag 4d": 0.061, "Zn 3d": 0.008}}, "ground_state": {"method": "r²SCAN", "program": "our DFT code", "energy_above_hull_meV_per_atom": 61, "magnetic_order": "none"}, "notes_on_the_results": {"notes": ["Within 1.5 eV of the Fermi level the density of states, per eV and atom and averaged over about 0.1 eV, is highest (0.40) at −0.50 eV. Within 1.5 eV of the Fermi level it is lowest (0.21) at +1.45 eV.", "The rest of the states lies in shells that aren't named, such as most elements' outer s, or in no orbital, as between the atoms. At the Fermi level it is so large that the named shells are a poor description. Most metals' empty p shells aren't projected on, so their neighbours' counts and shares take in part of that weight."]}, "run_times": {"this_property": ["Our DFT code, r²SCAN single point with density of states (13 atoms, 8×8×8 k-mesh, 15×15×15 k-mesh for the density of states): 60 s on 16 vCPUs (AMD EPYC)."]}}